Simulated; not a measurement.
{"formula": "SrLaAgTeSe2", "space_group": "Cmcm", "property": "band gap under pressure", "method": {"name": "r²SCAN+rVV10, from cells of slightly less and more volume with the shape and atoms relaxed, at 0 K", "program": "dft", "known_error": "In our tests of r²SCAN on nine mostly stiff crystals without moments, the gap's dE/d ln V was on average 1.0 eV from the measured one and its dE/dP 7 meV per GPa, though a soft crystal's error per GPa can be many times that."}, "notes": ["The slopes leave out spin–orbit coupling, which can change them.", "The remaining notes are on the crystal's structure and ground state.", "r²SCAN+rVV10 puts Cu's and Ag's filled d levels too high, so such a compound's gap is typically 0.6 to 1.1 eV too narrow, and can close.", "With spin–orbit coupling a gap in r²SCAN+rVV10 is usually too narrow, so it needn't be nearer the real one than the gap without."], "caution": "Some of these results are doubtful; see the notes after them.", "structure": {"cell": {"a": 4.311, "b": 14.296, "c": 11.625}, "sites": [["Ag", "4c", 0, 0.4795, 0.25], ["Sr", "4c", 0, 0.7777, 0.25], ["La", "4a", 0, 0, 0], ["Te", "4c", 0, 0.1026, 0.25], ["Se", "8f", 0, 0.3639, 0.0729]], "relaxed_in": "r²SCAN+rVV10", "starting_structure": "a calculated one from the Open Quantum Materials Database"}, "values": {"gap_slope_with_pressure_meV_per_GPa": 10.9, "gap_slope_with_log_volume_eV": -0.4, "least_direct_gap_slope_with_log_volume_eV": -0.67, "hydrostatic_bulk_modulus_GPa": 36.9}, "ground_state": {"method": "r²SCAN+rVV10", "program": "dft", "energy_above_hull_meV_per_atom": 76, "band_gap_eV": 1.64, "band_gap_with_spin_orbit_eV": 1.53, "magnetic_order": "none"}, "notes_on_the_results": {"notes": ["With 2% less and more volume (steps of 0.02 in ln V), and the shape and atoms relaxed, the pressure changes by +0.78 and −0.70 GPa, which is a bulk modulus of 36.9 GPa. Each 1% of volume changes a by 0.21%, b by 0.44% and c by 0.36%.", "The r²SCAN+rVV10 gap changes by +7 meV when squeezed and by −9 meV when stretched, so dE/d ln V is −0.40 eV and dE/dP is 10.9 meV per GPa.", "The least direct gap changes by +13 meV when squeezed and by −14 meV when stretched, so its dE/d ln V is −0.67 eV and its dE/dP is 18.0 meV per GPa.", "In this method a strain lowers the structure's energy, so it is mechanically unstable, and these results are for it with its symmetry kept.", "A slope of under 1 eV in the volume is within the method's error, so even its sign is unsure."]}, "run_times": {"this_property": ["r²SCAN+rVV10 relaxation in a fixed cell, 6 runs (12 atoms, 108 k-points): from 16 s (3 steps) to 28 s (5 steps) on 16 vCPUs (AMD EPYC), summing to 2.2 min.", "r²SCAN+rVV10 single point with band energies, 3 runs (12 atoms, 24 k-points, bands at 55 k-points): 10 to 14 s each on 16 vCPUs (AMD EPYC), summing to 38 s.", "Together these used 45 vCPU-minutes."]}}